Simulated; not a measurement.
{"formula": "Sc4Ni5Al", "space_group": "P4/mmm", "property": "relaxed structure and formation energy", "method": {"name": "r²SCAN", "program": "dft", "known_error": "On alloys and other crystals with few anions or none in our tests, it missed measured formation enthalpies by 0.05 eV per atom and volumes by 1.5% on average. Its competing phases and elements may have used any of our builds. Put on one zero, their energies agreed within 0.13 meV per atom in nine of ten, but about one magnetic run in fifty ended in another state."}, "notes": ["A learned potential took the relaxation's first steps, and DFT finished it. No distortion of lower symmetry was looked for, except any that an order of spins or orbitals brings, so the crystal may be unstable against one.", "The hull is built from a list of measured and predicted phases of these elements, in the same method. Most of those were relaxed by a learned potential and then loosely by DFT, which in a few left the potential's cell as it was.", "In our tests the cohesive energies of 22 transition metals missed by 0.4 eV per atom on average, and a compound carries its elements' errors in proportion.", "The states at the Fermi level are averaged over about 0.1 eV.", "A label such as Sc1 counts that element's sites, in the structure's order.", "The formation energy is relative to hcp Sc (ferromagnetic in r²SCAN, unlike the real metal; the moments lower that metal by about 40 meV per Sc atom), ferromagnetic fcc Ni and fcc Al.", "Our list of phases has no other structure of this formula, so none was compared."], "values": {"formation_energy_eV_per_atom": -0.485, "energy_above_hull_meV_per_atom": 59, "cohesive_energy_eV_per_atom": 4.78, "band_gap_eV": 0.0, "states_at_fermi_level_per_eV_per_atom": 0.58, "unenhanced_sommerfeld_coefficient_mJ_per_K2_per_mol_of_atoms": 1.37, "density_g_per_cm3": 5.6, "volume_Å3_per_atom": 14.84, "magnetic_order": "none", "dimensions_of_bonding": 3, "is_polar": false, "nearest_neighbours_Å": {"Ni–Al": 2.55, "Sc–Ni": 2.68}, "neighbours": {"Sc1": "8 Ni (4 at 2.71 and 4 at 2.73 Å) and 6 Sc (4 at 3.10, 1 at 3.18 and 1 at 3.21 Å)", "Sc2": "8 Ni (4 at 2.68 and 4 at 2.74 Å), 1 Al at 2.95 Å and 5 Sc (4 at 3.10 and 1 at 3.18 Å)", "Ni1": "8 Sc at 2.71 Å and 4 Ni at 3.10 Å", "Ni2": "8 Sc (4 at 2.68 and 4 at 2.73 Å) and 4 Ni at 3.10 Å", "Ni3": "4 Al at 2.55 Å, 1 Ni at 2.60 Å and 4 Sc at 2.74 Å", "Al": "8 Ni at 2.55 Å and 2 Sc at 2.95 Å"}, "shortest_distances_of_other_pairs_Å": {"Al–Al": 3.1}, "lowest_mixture_of_other_formulas": [{"formula": "Sc2Ni3Al", "space_group": "P6_3/mmc", "share_of_atoms": 0.6, "formation_energy_eV_per_atom": -0.597, "structure_is_from": "OQMD"}, {"formula": "ScNi", "space_group": "Pm-3m", "share_of_atoms": 0.4, "formation_energy_eV_per_atom": -0.466, "structure_is_from": "the Materials Project"}], "energy_above_that_mixture_meV_per_atom": 59}, "structure": {"cell": {"a": 3.097, "c": 15.469}, "sites": [["Sc", "2g", 0, 0, 0.1036], ["Sc", "2g", 0, 0, 0.3095], ["Ni", "1c", 0.5, 0.5, 0], ["Ni", "2h", 0.5, 0.5, 0.2091], ["Ni", "2h", 0.5, 0.5, 0.4161], ["Al", "1b", 0, 0, 0.5]], "relaxed_in": "r²SCAN", "before_relaxation": {"source": "a calculated one from the Alexandria database", "space_group": "P4/mmm", "cell": {"a": 3.105, "c": 15.723}, "sites": [["Sc", "2g", 0, 0, 0.104], ["Sc", "2g", 0, 0, 0.3115], ["Ni", "1c", 0.5, 0.5, 0], ["Ni", "2h", 0.5, 0.5, 0.2091], ["Ni", "2h", 0.5, 0.5, 0.4159], ["Al", "1b", 0, 0, 0.5]]}}, "notes_on_the_results": {"notes": ["The relaxed crystal is itself among the listed phases, one from Alexandria.", "No lower state came from starting with parallel or opposed spins."]}, "run_times": {"relaxation_and_ground_state": ["The learned potential PET-OMat, first guess at the structure, which DFT may not use (10 atoms): 11 s on 4 vCPUs (AMD EPYC).", "r²SCAN single point, 13 runs (10 atoms): from 10 s (256 k-points, light settings) to 30 s (256 k-points, spin-polarised, light settings) on 4 vCPUs (AMD EPYC), summing to 4.3 min.", "r²SCAN single point (20 atoms, 128 k-points, spin-polarised, light settings): 12 s on 16 vCPUs (AMD EPYC).", "r²SCAN relaxation (10 atoms, 288 k-points, 4 steps): 9 s on 16 vCPUs (AMD EPYC).", "r²SCAN single point with band energies (10 atoms, 324 k-points, bands at 162 k-points): 9 s on 16 vCPUs (AMD EPYC).", "Together these used 26 vCPU-minutes."]}}